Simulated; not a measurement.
{"formula": "La6Sb2TeSe3", "space_group": "C2/m", "property": "relaxed structure and formation energy", "method": {"name": "r²SCAN+rVV10", "program": "dft"}, "notes": ["A learned potential took the relaxation's first steps, and DFT finished it. No distortion of lower symmetry was looked for, except any that an order of spins or orbitals brings, so the crystal may be unstable against one.", "The values with spin–orbit coupling rest on a further run, with no atom moved. All the others leave it out.", "The hull is built from a list of measured and predicted phases of these elements, in the same method. Most of those were relaxed by a learned potential and then loosely by DFT, which in a few left the potential's cell as it was.", "The states at the Fermi level are averaged over about 0.1 eV.", "A label such as La1 counts that element's sites, in the structure's order.", "Our list of phases has no other structure of this formula, so none was compared."], "values": {"formation_energy_eV_per_atom": -1.956, "energy_above_hull_meV_per_atom": 17, "cohesive_energy_eV_per_atom": 5.42, "band_gap_eV": 0.0, "states_at_fermi_level_per_eV_per_atom": 0.44, "unenhanced_sommerfeld_coefficient_mJ_per_K2_per_mol_of_atoms": 1.04, "density_g_per_cm3": 6.39, "volume_Å3_per_atom": 31.19, "magnetic_order": "none", "formation_energy_with_spin_orbit_eV_per_atom": -1.956, "band_gap_with_spin_orbit_eV": 0.0, "states_at_fermi_level_with_spin_orbit_per_eV_per_atom": 0.44, "dimensions_of_bonding": 3, "is_polar": false, "nearest_neighbours_Å": {"La–Se": 3.05, "La–Sb": 3.19, "La–Te": 3.24}, "neighbours": {"La1": "3 Se at 3.10 Å and 3 Sb at 3.21 Å", "La2": "3 Se (1 at 3.06 and 2 at 3.10 Å), 2 Sb at 3.20 Å and 1 Te at 3.24 Å [LaSe₃Te, with angles of 89, 92, 93 and 178°]", "La3": "3 Se (2 at 3.05 and 1 at 3.08 Å), 1 Sb at 3.19 Å and 2 Te at 3.25 Å", "Sb": "6 La (1 at 3.19, 2 at 3.20 and 3 at 3.21 Å) [octahedron, angles 87 to 94°]", "Te": "6 La (2 at 3.24 and 4 at 3.25 Å) [TeLa₆ octahedron, angles 87 to 93°]", "Se1 and Se2": "6 La at 3.05 to 3.10 Å [SeLa₆ octahedron, angles 86 to 94°]"}, "lowest_mixture_of_other_formulas": [{"formula": "LaSe", "space_group": "Fm-3m", "share_of_atoms": 0.5, "formation_energy_eV_per_atom": -2.274, "structure_is_from": "the Materials Project"}, {"formula": "La3Sb2Te", "space_group": "Immm", "share_of_atoms": 0.5, "formation_energy_eV_per_atom": -1.672, "structure_is_from": "Alexandria"}], "energy_above_that_mixture_meV_per_atom": 17}, "structure": {"cell": {"a": 19.382, "b": 4.454, "c": 8.904, "beta": 103.14}, "sites": [["La", "4i", 0.1644, 0, 0.5902], ["La", "4i", 0.1718, 0, 0.0778], ["La", "4i", 0.497, 0, 0.2639], ["Sb", "4i", 0.3342, 0, 0.6681], ["Te", "2a", 0, 0, 0], ["Se", "2c", 0, 0, 0.5], ["Se", "4i", 0.334, 0, 0.1661]], "relaxed_in": "r²SCAN+rVV10", "before_relaxation": {"source": "a calculated one from the Alexandria database", "space_group": "C2/m", "cell": {"a": 19.455, "b": 4.463, "c": 8.934, "beta": 103.24}, "sites": [["La", "4i", 0.1644, 0, 0.59], ["La", "4i", 0.1719, 0, 0.0777], ["La", "4i", 0.4969, 0, 0.2639], ["Sb", "4i", 0.3342, 0, 0.6682], ["Te", "2a", 0, 0, 0], ["Se", "2c", 0, 0, 0.5], ["Se", "4i", 0.3339, 0, 0.1663]]}}, "notes_on_the_results": {"notes": ["Through its 3 Se, La1 shares edges with 3 La, and corners with 9 La (La–Se–La 92 to 180°). Through its 1 Te and 3 Se, La2 shares edges with 5 La, and corners with 10 La (La–Se/Te–La 92 to 180°). Through its 2 Te and 3 Se, La3 shares edges with 8 La, and corners with 9 La (La–Se/Te–La 92 to 180°). That count leaves out Sb.", "The formation energy is relative to double hcp La, rhombohedral Sb, trigonal Te and trigonal Se.", "No lower state came from starting with parallel spins."], "on_the_method": {"known_error": "On compounds with a large volume per atom in our tests, it missed measured formation enthalpies by 0.06 eV per atom and volumes by 1.7% on average. Its competing phases and elements may have used any of our builds. Put on one zero, their energies agreed within 0.13 meV per atom in nine of ten, but about one magnetic run in fifty ended in another state."}}, "run_times": {"relaxation_and_ground_state": ["The learned potential PET-MAD, first guess at the structure, which DFT may not use (12 atoms): 13 s on 4 vCPUs (Intel Xeon).", "r²SCAN+rVV10 single point (12 atoms, 24 k-points, spin-polarised): 20 s on 4 vCPUs (AMD EPYC).", "r²SCAN+rVV10 single point, 4 runs (12 atoms): from 7 s (96 k-points, light settings) to 22 s (270 k-points) on 16 vCPUs (AMD EPYC), summing to 59 s.", "r²SCAN+rVV10 relaxation (12 atoms, 120 k-points, 5 steps): 21 s on 16 vCPUs (AMD EPYC).", "r²SCAN+rVV10 single point with band energies (12 atoms, 144 k-points, bands at 204 k-points): 32 s on 16 vCPUs (AMD EPYC).", "r²SCAN+rVV10 single point with density of states (12 atoms, 64 k-points, 512-point k-mesh for the density of states): 17 s on 16 vCPUs (AMD EPYC).", "r²SCAN+rVV10+SOC single point with density of states (12 atoms, 64 k-points, 512-point k-mesh for the density of states): 1.8 min on 16 vCPUs (AMD EPYC).", "Together these used 65 vCPU-minutes."]}}